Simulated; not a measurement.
{"material": "amorphous In₀.₅Mg₀.₅O₀.₇₆N₀.₃₃ on GaN", "family": "amorphous insulators on GaN and silicon carbide", "design": {"channel": "GaN", "host": "Mg", "guest": "In", "share": 0.5, "nitrogen": 0.3}, "what": "one periodic stack of amorphous In₀.₅Mg₀.₅O₀.₇₆N₀.₃₃ and GaN(0001), with two interfaces", "formula": "Ga120In33Mg33H18N143O57", "method": "Quenched from the melt with the learned potential PET-MAD, and partly relaxed in r²SCAN with the channel's inner planes held. The barriers use this stack's line-up, HSE06 edges for the channel, and dielectric-dependent PBE0 edges for the vibrating glass. The channel is two mirrored halves, whose backs are capped with hydrogen and face each other across a gap.", "check_against_measurements": {"summary": "Barriers for holes were compared with 18 photoemission values from three groups, mostly of simple oxides on GaN. A change of insulator within one group's values was 0.63 eV off, against 1.03 eV for predicting no change, but among the metal oxides alone it was hardly better than predicting no change. Barriers for electrons failed the same check (1.6 eV off, no better than no change), and oxynitrides, the interface's own dipole and the other properties are unchecked.", "properties": {"barrier for holes": {"bar": "missed, with an error in a change of 0.63 eV, where 0.5 was allowed and predicting no change gives 1.03", "least_change_taken_as_resolved": "0.65 eV"}}, "failed": {"barrier for electrons": "an error in a change of 1.63 eV, against a bar of 0.50 and 1.60 for predicting no change"}}, "known_limit": "Against 12 measured cases on GaN and SiC, ten of this method's conduction edges were within about 0.8 eV, as often high as low. MgO's was about 3 eV too low, and that of an oxide of Al and Ti 1.5 eV too high. So a change in the barrier for electrons between insulators was no better than predicting none.", "caveats": ["By our own rule, a cell is partly crystallised if its cations' strongest Bragg peak is over half a perfect crystal's. Glassy ones have 0.15 to 0.4 of it, and some lie between.", "The hybrid's gaps of these glasses can miss those of real films by about 2 eV either way. Silica's is 9.9 eV against a measured 8.9 (Afanas'ev and Stesmans, 2000), and MgO's barriers on GaN are 2.3 eV for holes and 0.1 for electrons, against a measured 1.2 and 2.8 (Supardan and colleagues, 2019)."], "why_null": "On GaN, this method put the conduction edge about 3 eV too low for MgO, and 1.5 eV too high for an oxide of Al and Ti, so it gives no barrier for electrons for insulators like those.", "against_photoemission": "This very pair wasn't compared. In the check's MgO on GaN, the insulator's conduction edge over the channel's valence edge is 2.91 eV below one group's measured value, and the barrier for holes is 1.12 eV above one group's measured value. Nitrogen moves the valence edge, and this design may miss by another amount.", "quench_ps": 13.8, "partly_crystallised": false, "strongest_bragg_peak_of_the_cations": 0.209, "barriers_ev": {"electrons": null, "holes": 0.488}, "r2scan_gap_at_one_k_point_ev": 0.875, "largest_force_left_ev_angstrom": 0.548, "structure_from_learned_potential": {"lattice_angstrom": [[9.567, 5.524, 0.0], [-9.567, 5.524, 0.0], [0.0, 0.0, 49.564]], "sites_fractional": [["Ga", 0.0056, 0.5024, 0.5663], ["Ga", 0.1713, 0.8304, 0.5678], ["Ga", 0.9986, 0.9935, 0.568], ["Ga", 0.1676, 0.3315, 0.558], ["Ga", 0.3374, 0.67, 0.5671], ["Ga", 0.3347, 0.1731, 0.567], ["Ga", 0.5051, 0.4984, 0.5663], ["Ga", 0.6688, 0.8352, 0.5684], ["Ga", 0.5041, 0.9995, 0.5646], ["Ga", 0.6716, 0.3335, 0.5652], ["Ga", 0.839, 0.6692, 0.5675], ["Ga", 0.836, 0.1663, 0.5673], ["N", 0.171, 0.6651, 0.553], ["N", 0.3361, 0.0035, 0.5537], ["N", 0.1634, 0.1624, 0.5526], ["N", 0.337, 0.5, 0.5536], ["N", 0.5025, 0.8319, 0.5529], ["N", 0.5045, 0.3344, 0.5526], ["N", 0.6691, 0.6672, 0.5538], ["N", 0.8362, 0.9996, 0.5536], ["N", 0.6711, 0.167, 0.5527], ["N", 0.8387, 0.5013, 0.5534], ["N", 0.0055, 0.8334, 0.5534], ["N", 0.0017, 0.3345, 0.5526], ["Ga", 0.1673, 0.6671, 0.514], ["Ga", 0.3331, 0.9999, 0.5144], ["Ga", 0.1658, 0.1631, 0.513], ["Ga", 0.3362, 0.5026, 0.5132], ["Ga", 0.5011, 0.8332, 0.5139], ["Ga", 0.5005, 0.3333, 0.5137], ["Ga", 0.6679, 0.6677, 0.5145], ["Ga", 0.8337, 0.9995, 0.5145], ["Ga", 0.6672, 0.1667, 0.5136], ["Ga", 0.834, 0.5009, 0.514], ["Ga", 0.0008, 0.8332, 0.5144], ["Ga", 0.9977, 0.3333, 0.5129], ["N", 0.0, 0.5, 0.5008], ["N", 0.1667, 0.8333, 0.5008], ["N", 0.0, 0.0, 0.5008], ["N", 0.1667, 0.3333, 0.5008], ["N", 0.3333, 0.6667, 0.5008], ["N", 0.3333, 0.1667, 0.5008], ["N", 0.5, 0.5, 0.5008], ["N", 0.6667, 0.8333, 0.5008], ["N", 0.5, 0.0, 0.5008], ["N", 0.6667, 0.3333, 0.5008], ["N", 0.8333, 0.6667, 0.5008], ["N", 0.8333, 0.1667, 0.5008], ["Ga", 0.0, 0.5, 0.4613], ["Ga", 0.1667, 0.8333, 0.4613], ["Ga", 0.0, 0.0, 0.4613], ["Ga", 0.1667, 0.3333, 0.4613], ["Ga", 0.3333, 0.6667, 0.4613], ["Ga", 0.3333, 0.1667, 0.4613], ["Ga", 0.5, 0.5, 0.4613], ["Ga", 0.6667, 0.8333, 0.4613], ["Ga", 0.5, 0.0, 0.4613], ["Ga", 0.6667, 0.3333, 0.4613], ["Ga", 0.8333, 0.6667, 0.4613], ["Ga", 0.8333, 0.1667, 0.4613], ["N", 0.1667, 0.6667, 0.4484], ["N", 0.3333, 1.0, 0.4484], ["N", 0.1667, 0.1667, 0.4484], ["N", 0.3333, 0.5, 0.4484], ["N", 0.5, 0.8333, 0.4484], ["N", 0.5, 0.3333, 0.4484], ["N", 0.6667, 0.6667, 0.4484], ["N", 0.8333, 1.0, 0.4484], ["N", 0.6667, 0.1667, 0.4484], ["N", 0.8333, 0.5, 0.4484], ["N", 0.0, 0.8333, 0.4484], ["N", 1.0, 0.3333, 0.4484], ["Ga", 0.1667, 0.6667, 0.4089], ["Ga", 0.3333, 1.0, 0.4089], ["Ga", 0.1667, 0.1667, 0.4089], ["Ga", 0.3333, 0.5, 0.4089], ["Ga", 0.5, 0.8333, 0.4089], ["Ga", 0.5, 0.3333, 0.4089], ["Ga", 0.6667, 0.6667, 0.4089], ["Ga", 0.8333, 1.0, 0.4089], ["Ga", 0.6667, 0.1667, 0.4089], ["Ga", 0.8333, 0.5, 0.4089], ["Ga", 0.0, 0.8333, 0.4089], ["Ga", 1.0, 0.3333, 0.4089], ["N", 0.0, 0.5, 0.396], ["N", 0.1667, 0.8333, 0.396], ["N", 0.0, 0.0, 0.396], ["N", 0.1667, 0.3333, 0.396], ["N", 0.3333, 0.6667, 0.396], ["N", 0.3333, 0.1667, 0.396], ["N", 0.5, 0.5, 0.396], ["N", 0.6667, 0.8333, 0.396], ["N", 0.5, 0.0, 0.396], ["N", 0.6667, 0.3333, 0.396], ["N", 0.8333, 0.6667, 0.396], ["N", 0.8333, 0.1667, 0.396], ["Ga", 0.0, 0.5, 0.3565], ["Ga", 0.1667, 0.8333, 0.3565], ["Ga", 0.0, 0.0, 0.3565], ["Ga", 0.1667, 0.3333, 0.3565], ["Ga", 0.3333, 0.6667, 0.3565], ["Ga", 0.3333, 0.1667, 0.3565], ["Ga", 0.5, 0.5, 0.3565], ["Ga", 0.6667, 0.8333, 0.3565], ["Ga", 0.5, 0.0, 0.3565], ["Ga", 0.6667, 0.3333, 0.3565], ["Ga", 0.8333, 0.6667, 0.3565], ["Ga", 0.8333, 0.1667, 0.3565], ["N", 0.1667, 0.6667, 0.3436], ["N", 0.3333, 1.0, 0.3436], ["N", 0.1667, 0.1667, 0.3436], ["N", 0.3333, 0.5, 0.3436], ["N", 0.5, 0.8333, 0.3436], ["N", 0.5, 0.3333, 0.3436], ["N", 0.6667, 0.6667, 0.3436], ["N", 0.8333, 1.0, 0.3436], ["N", 0.6667, 0.1667, 0.3436], ["N", 0.8333, 0.5, 0.3436], ["N", 0.0, 0.8333, 0.3436], ["N", 1.0, 0.3333, 0.3436], ["H", 0.3333, 1.0, 0.323], ["H", 0.1667, 0.1667, 0.323], ["H", 0.3333, 0.5, 0.323], ["H", 0.5, 0.8333, 0.323], ["H", 0.6667, 0.6667, 0.323], ["H", 0.6667, 0.1667, 0.323], ["H", 0.8333, 0.5, 0.323], ["H", 0.0, 0.8333, 0.323], ["H", 1.0, 0.3333, 0.323], ["Ga", 0.996, 0.4991, 0.0069], ["Ga", 0.1643, 0.8382, 0.0065], ["Ga", 0.9982, 0.0028, 0.9978], ["Ga", 0.1611, 0.3293, 0.9987], ["Ga", 0.3245, 0.6548, 0.9961], ["Ga", 0.3447, 0.1917, 0.9989], ["Ga", 0.4959, 0.4854, 0.9997], ["Ga", 0.6662, 0.8292, 0.9995], ["Ga", 0.4925, 0.9928, 0.0013], ["Ga", 0.6567, 0.3333, 0.0004], ["Ga", 0.8327, 0.6681, 0.9999], ["Ga", 0.8187, 0.1633, 0.0], ["N", 0.1652, 0.6683, 0.0122], ["N", 0.3305, 0.0084, 0.0116], ["N", 0.1659, 0.1665, 0.0114], ["N", 0.3288, 0.4938, 0.0116], ["N", 0.4927, 0.8236, 0.0119], ["N", 0.5025, 0.3334, 0.0176], ["N", 0.662, 0.6599, 0.0121], ["N", 0.8315, 0.0018, 0.012], ["N", 0.656, 0.1647, 0.0137], ["N", 0.8294, 0.4986, 0.0126], ["N", 0.9966, 0.8364, 0.0132], ["N", 0.9954, 0.3305, 0.0122], ["Ga", 0.1692, 0.6672, 0.0536], ["Ga", 0.3356, 0.0042, 0.0527], ["Ga", 0.1671, 0.1664, 0.0517], ["Ga", 0.3335, 0.4992, 0.0516], ["Ga", 0.4994, 0.8313, 0.0517], ["Ga", 0.5002, 0.3334, 0.0548], ["Ga", 0.6648, 0.665, 0.052], ["Ga", 0.833, 0.9999, 0.0519], ["Ga", 0.6654, 0.167, 0.0527], ["Ga", 0.8302, 0.4994, 0.0532], ["Ga", 0.9978, 0.8341, 0.0531], ["Ga", 0.9999, 0.3307, 0.053], ["N", 0.0, 0.5, 0.0653], ["N", 0.1667, 0.8333, 0.0653], ["N", 0.0, 0.0, 0.0653], ["N", 0.1667, 0.3333, 0.0653], ["N", 0.3333, 0.6667, 0.0653], ["N", 0.3333, 0.1667, 0.0653], ["N", 0.5, 0.5, 0.0653], ["N", 0.6667, 0.8333, 0.0653], ["N", 0.5, 0.0, 0.0653], ["N", 0.6667, 0.3333, 0.0653], ["N", 0.8333, 0.6667, 0.0653], ["N", 0.8333, 0.1667, 0.0653], ["Ga", 0.0, 0.5, 0.1048], ["Ga", 0.1667, 0.8333, 0.1048], ["Ga", 0.0, 0.0, 0.1048], ["Ga", 0.1667, 0.3333, 0.1048], ["Ga", 0.3333, 0.6667, 0.1048], ["Ga", 0.3333, 0.1667, 0.1048], ["Ga", 0.5, 0.5, 0.1048], ["Ga", 0.6667, 0.8333, 0.1048], ["Ga", 0.5, 0.0, 0.1048], ["Ga", 0.6667, 0.3333, 0.1048], ["Ga", 0.8333, 0.6667, 0.1048], ["Ga", 0.8333, 0.1667, 0.1048], ["N", 0.1667, 0.6667, 0.1177], ["N", 0.3333, 1.0, 0.1177], ["N", 0.1667, 0.1667, 0.1177], ["N", 0.3333, 0.5, 0.1177], ["N", 0.5, 0.8333, 0.1177], ["N", 0.5, 0.3333, 0.1177], ["N", 0.6667, 0.6667, 0.1177], ["N", 0.8333, 1.0, 0.1177], ["N", 0.6667, 0.1667, 0.1177], ["N", 0.8333, 0.5, 0.1177], ["N", 0.0, 0.8333, 0.1177], ["N", 1.0, 0.3333, 0.1177], ["Ga", 0.1667, 0.6667, 0.1572], ["Ga", 0.3333, 1.0, 0.1572], ["Ga", 0.1667, 0.1667, 0.1572], ["Ga", 0.3333, 0.5, 0.1572], ["Ga", 0.5, 0.8333, 0.1572], ["Ga", 0.5, 0.3333, 0.1572], ["Ga", 0.6667, 0.6667, 0.1572], ["Ga", 0.8333, 1.0, 0.1572], ["Ga", 0.6667, 0.1667, 0.1572], ["Ga", 0.8333, 0.5, 0.1572], ["Ga", 0.0, 0.8333, 0.1572], ["Ga", 1.0, 0.3333, 0.1572], ["N", 0.0, 0.5, 0.1701], ["N", 0.1667, 0.8333, 0.1701], ["N", 0.0, 0.0, 0.1701], ["N", 0.1667, 0.3333, 0.1701], ["N", 0.3333, 0.6667, 0.1701], ["N", 0.3333, 0.1667, 0.1701], ["N", 0.5, 0.5, 0.1701], ["N", 0.6667, 0.8333, 0.1701], ["N", 0.5, 0.0, 0.1701], ["N", 0.6667, 0.3333, 0.1701], ["N", 0.8333, 0.6667, 0.1701], ["N", 0.8333, 0.1667, 0.1701], ["Ga", 0.0, 0.5, 0.2096], ["Ga", 0.1667, 0.8333, 0.2096], ["Ga", 0.0, 0.0, 0.2096], ["Ga", 0.1667, 0.3333, 0.2096], ["Ga", 0.3333, 0.6667, 0.2096], ["Ga", 0.3333, 0.1667, 0.2096], ["Ga", 0.5, 0.5, 0.2096], ["Ga", 0.6667, 0.8333, 0.2096], ["Ga", 0.5, 0.0, 0.2096], ["Ga", 0.6667, 0.3333, 0.2096], ["Ga", 0.8333, 0.6667, 0.2096], ["Ga", 0.8333, 0.1667, 0.2096], ["N", 0.1667, 0.6667, 0.2225], ["N", 0.3333, 1.0, 0.2225], ["N", 0.1667, 0.1667, 0.2225], ["N", 0.3333, 0.5, 0.2225], ["N", 0.5, 0.8333, 0.2225], ["N", 0.5, 0.3333, 0.2225], ["N", 0.6667, 0.6667, 0.2225], ["N", 0.8333, 1.0, 0.2225], ["N", 0.6667, 0.1667, 0.2225], ["N", 0.8333, 0.5, 0.2225], ["N", 0.0, 0.8333, 0.2225], ["N", 1.0, 0.3333, 0.2225], ["H", 0.3333, 1.0, 0.2431], ["H", 0.1667, 0.1667, 0.2431], ["H", 0.3333, 0.5, 0.2431], ["H", 0.5, 0.8333, 0.2431], ["H", 0.6667, 0.6667, 0.2431], ["H", 0.6667, 0.1667, 0.2431], ["H", 0.8333, 0.5, 0.2431], ["H", 0.0, 0.8333, 0.2431], ["H", 1.0, 0.3333, 0.2431], ["O", 0.2943, 0.2723, 0.8105], ["In", 0.0683, 0.17, 0.8247], ["In", 0.4574, 0.9461, 0.8893], ["O", 0.1415, 0.3105, 0.9604], ["In", 0.805, 0.9779, 0.778], ["In", 0.0842, 0.1241, 0.9292], ["In", 0.846, 0.5067, 0.6251], ["N", 0.688, 0.4684, 0.6577], ["N", 0.4355, 0.5894, 0.8521], ["O", 0.0163, 0.498, 0.6042], ["N", 0.5606, 0.1418, 0.9096], ["O", 0.7346, 0.8009, 0.8682], ["Mg", 0.9368, 0.3045, 0.7863], ["O", 0.176, 0.9752, 0.6516], ["O", 0.0043, 0.6391, 0.6532], ["O", 0.5007, 0.4887, 0.6043], ["In", 0.3407, 0.0214, 0.6169], ["N", 0.3154, 0.7485, 0.8068], ["Mg", 0.4048, 0.9584, 0.8286], ["O", 0.0024, 0.932, 0.9049], ["O", 0.7563, 0.1179, 0.7978], ["Mg", 0.3367, 0.4334, 0.9436], ["In", 0.4526, 0.246, 0.9019], ["In", 0.524, 0.8441, 0.6309], ["O", 0.5198, 0.6364, 0.6514], ["N", 0.9556, 0.7138, 0.7959], ["In", 0.0549, 0.0214, 0.6778], ["In", 0.0155, 0.3262, 0.6264], ["In", 0.7546, 0.5153, 0.9393], ["Mg", 0.3019, 0.3377, 0.7173], ["O", 0.7456, 0.3121, 0.7066], ["N", 0.365, 0.7948, 0.6615], ["O", 0.1101, 0.532, 0.8744], ["O", 0.5468, 0.845, 0.908], ["O", 0.5545, 0.9508, 0.8505], ["O", 0.7142, 0.5605, 0.7595], ["In", 0.6764, 0.6685, 0.6217], ["O", 0.0279, 0.46, 0.8193], ["O", 0.6771, 0.8272, 0.9624], ["Mg", 0.8847, 0.4862, 0.6817], ["O", 0.4071, 0.7647, 0.7427], ["N", 0.4964, 0.1531, 0.6479], ["In", 0.452, 0.7071, 0.7811], ["Mg", 0.9584, 0.5222, 0.8502], ["O", 0.3075, 0.9743, 0.8639], ["N", 0.6597, 0.7857, 0.7986], ["O", 0.8539, 0.6002, 0.7122], ["N", 0.4513, 0.353, 0.9673], ["O", 0.256, 0.4845, 0.7062], ["In", 0.1895, 0.6681, 0.6322], ["Mg", 0.8476, 0.0081, 0.6247], ["O", 0.348, 0.6622, 0.6041], ["O", 0.1955, 0.1349, 0.7073], ["Mg", 0.1069, 0.3592, 0.6792], ["Mg", 0.2168, 0.5887, 0.7375], ["In", 0.4991, 0.9754, 0.7322], ["O", 0.9914, 0.9884, 0.9608], ["Mg", 0.6016, 0.1624, 0.9505], ["Mg", 0.232, 0.3543, 0.7768], ["O", 0.8612, 0.6863, 0.9636], ["Mg", 0.6155, 0.326, 0.8482], ["N", 0.9043, 0.9152, 0.7475], ["Mg", 0.6289, 0.1818, 0.7845], ["In", 0.496, 0.8165, 0.9482], ["In", 0.7631, 0.3041, 0.8995], ["In", 0.2046, 0.6022, 0.9172], ["N", 0.3299, 0.1964, 0.6041], ["Mg", 0.8317, 0.8203, 0.9422], ["O", 0.4799, 0.9811, 0.9644], ["O", 0.969, 0.7036, 0.86], ["N", 0.0402, 0.1725, 0.6524], ["O", 0.5124, 0.9978, 0.6024], ["In", 0.2443, 0.5715, 0.8387], ["Mg", 0.8596, 0.1448, 0.6747], ["O", 0.3563, 0.5339, 0.9087], ["N", 0.8507, 0.6743, 0.6054], ["O", 0.8874, 0.1144, 0.8494], ["Mg", 0.7472, 0.4312, 0.7369], ["O", 0.0188, 0.1757, 0.7845], ["N", 0.3152, 0.6234, 0.9577], ["Mg", 0.5487, 0.6814, 0.8964], ["O", 0.7089, 0.6547, 0.9149], ["O", 0.806, 0.3216, 0.8574], ["Mg", 0.0264, 0.8228, 0.6253], ["O", 0.6759, 0.3358, 0.603], ["O", 0.0003, 0.9845, 0.6056], ["O", 0.9668, 0.1965, 0.7111], ["O", 0.2484, 0.9856, 0.8093], ["In", 0.7648, 0.887, 0.7153], ["Mg", 0.826, 0.227, 0.7297], ["In", 0.9411, 0.7403, 0.7486], ["O", 0.7035, 0.0185, 0.7369], ["O", 0.2036, 0.4774, 0.6455], ["O", 0.2842, 0.2628, 0.9132], ["In", 0.6735, 0.1621, 0.6267], ["O", 0.4919, 0.3573, 0.7175], ["O", 0.6549, 0.5099, 0.8335], ["O", 0.9254, 0.3458, 0.6644], ["N", 0.9542, 0.1906, 0.9095], ["O", 0.5889, 0.674, 0.7099], ["O", 0.0718, 0.009, 0.8469], ["N", 0.5866, 0.3419, 0.9628], ["In", 0.7381, 0.6458, 0.6823], ["Mg", 0.5531, 0.537, 0.7399], ["Mg", 0.2844, 0.1166, 0.8425], ["N", 0.4389, 0.0787, 0.7625], ["O", 0.798, 0.3214, 0.7622], ["Mg", 0.9112, 0.9807, 0.8739], ["O", 0.6597, 0.4176, 0.8875], ["Mg", 0.0617, 0.1152, 0.7379], ["O", 0.119, 0.4502, 0.7669], ["Mg", 0.7203, 0.1292, 0.8364], ["Mg", 0.3173, 0.3978, 0.8802], ["N", 0.8475, 0.1744, 0.6047], ["O", 0.4132, 0.5163, 0.7665], ["Mg", 0.3596, 0.1494, 0.7294], ["In", 0.7417, 0.6396, 0.7988], ["O", 0.2575, 0.2228, 0.754], ["O", 0.7884, 0.2008, 0.9649], ["N", 0.6771, 0.8431, 0.6062], ["Mg", 0.5159, 0.3299, 0.6231], ["Mg", 0.0565, 0.8492, 0.8255], ["Mg", 0.3471, 0.969, 0.6706], ["N", 0.1859, 0.8226, 0.6054], ["In", 0.4171, 0.6629, 0.6847], ["In", 0.1208, 0.8536, 0.8876], ["In", 0.9988, 0.3011, 0.8736], ["In", 0.5711, 0.278, 0.6833], ["Mg", 0.3288, 0.1573, 0.7851], ["O", 0.4283, 0.0607, 0.704], ["Mg", 0.4429, 0.4312, 0.8317], ["Mg", 0.3701, 0.5252, 0.6249], ["O", 0.5547, 0.1714, 0.8224], ["O", 0.1744, 0.3398, 0.8516], ["N", 0.9154, 0.4664, 0.9247], ["Mg", 0.1564, 0.1284, 0.6259], ["N", 0.1245, 0.7163, 0.749], ["O", 0.7035, 0.0219, 0.6524], ["O", 0.413, 0.2912, 0.8617], ["In", 0.0645, 0.5987, 0.7869], ["In", 0.967, 0.3205, 0.943], ["In", 0.7574, 0.6266, 0.8735], ["O", 0.2537, 0.8052, 0.9081], ["In", 0.2751, 0.8745, 0.7746], ["In", 0.5926, 0.7896, 0.8388], ["N", 0.8425, 0.8675, 0.6773]]}, "structure_after_r2scan": {"lattice_angstrom": [[9.567, 5.524, 0.0], [-9.567, 5.524, 0.0], [0.0, 0.0, 49.564]], "sites_fractional": [["Ga", 0.0041, 0.5033, 0.5663], ["Ga", 0.1696, 0.8308, 0.568], ["Ga", 0.9975, 0.9946, 0.5679], ["Ga", 0.1673, 0.3325, 0.5583], ["Ga", 0.3367, 0.6712, 0.5667], ["Ga", 0.3338, 0.1754, 0.567], ["Ga", 0.5048, 0.4997, 0.5661], ["Ga", 0.6676, 0.8367, 0.5683], ["Ga", 0.5025, 0.0002, 0.5646], ["Ga", 0.6703, 0.3345, 0.5653], ["Ga", 0.8376, 0.6703, 0.5676], ["Ga", 0.8342, 0.167, 0.5673], ["N", 0.1698, 0.666, 0.553], ["N", 0.3348, 0.0042, 0.5539], ["N", 0.1624, 0.1631, 0.5526], ["N", 0.3367, 0.5012, 0.5536], ["N", 0.5018, 0.8335, 0.5528], ["N", 0.504, 0.3356, 0.5526], ["N", 0.6689, 0.669, 0.5539], ["N", 0.8354, 0.001, 0.5537], ["N", 0.6696, 0.168, 0.5528], ["N", 0.8374, 0.5024, 0.5535], ["N", 0.0043, 0.8342, 0.5535], ["N", 0.0008, 0.3354, 0.5529], ["Ga", 0.1671, 0.6673, 0.514], ["Ga", 0.333, 0.0001, 0.5145], ["Ga", 0.1656, 0.1632, 0.513], ["Ga", 0.3361, 0.5027, 0.5132], ["Ga", 0.5011, 0.8336, 0.5138], ["Ga", 0.5005, 0.3334, 0.5137], ["Ga", 0.668, 0.668, 0.5145], ["Ga", 0.8336, 0.9997, 0.5145], ["Ga", 0.6669, 0.1668, 0.5137], ["Ga", 0.8338, 0.5012, 0.5141], ["Ga", 0.0007, 0.8333, 0.5144], ["Ga", 0.9976, 0.3335, 0.5131], ["N", 0.0, 0.5, 0.5008], ["N", 0.1667, 0.8333, 0.5008], ["N", 0.0, 0.0, 0.5008], ["N", 0.1667, 0.3333, 0.5008], ["N", 0.3333, 0.6667, 0.5008], ["N", 0.3333, 0.1667, 0.5008], ["N", 0.5, 0.5, 0.5008], ["N", 0.6667, 0.8333, 0.5008], ["N", 0.5, 0.0, 0.5008], ["N", 0.6667, 0.3333, 0.5008], ["N", 0.8333, 0.6667, 0.5008], ["N", 0.8333, 0.1667, 0.5008], ["Ga", 0.0, 0.5, 0.4613], ["Ga", 0.1667, 0.8333, 0.4613], ["Ga", 0.0, 0.0, 0.4613], ["Ga", 0.1667, 0.3333, 0.4613], ["Ga", 0.3333, 0.6667, 0.4613], ["Ga", 0.3333, 0.1667, 0.4613], ["Ga", 0.5, 0.5, 0.4613], ["Ga", 0.6667, 0.8333, 0.4613], ["Ga", 0.5, 0.0, 0.4613], ["Ga", 0.6667, 0.3333, 0.4613], ["Ga", 0.8333, 0.6667, 0.4613], ["Ga", 0.8333, 0.1667, 0.4613], ["N", 0.1667, 0.6667, 0.4484], ["N", 0.3333, 1.0, 0.4484], ["N", 0.1667, 0.1667, 0.4484], ["N", 0.3333, 0.5, 0.4484], ["N", 0.5, 0.8333, 0.4484], ["N", 0.5, 0.3333, 0.4484], ["N", 0.6667, 0.6667, 0.4484], ["N", 0.8333, 1.0, 0.4484], ["N", 0.6667, 0.1667, 0.4484], ["N", 0.8333, 0.5, 0.4484], ["N", 0.0, 0.8333, 0.4484], ["N", 1.0, 0.3333, 0.4484], ["Ga", 0.1667, 0.6667, 0.4089], ["Ga", 0.3333, 1.0, 0.4089], ["Ga", 0.1667, 0.1667, 0.4089], ["Ga", 0.3333, 0.5, 0.4089], ["Ga", 0.5, 0.8333, 0.4089], ["Ga", 0.5, 0.3333, 0.4089], ["Ga", 0.6667, 0.6667, 0.4089], ["Ga", 0.8333, 1.0, 0.4089], ["Ga", 0.6667, 0.1667, 0.4089], ["Ga", 0.8333, 0.5, 0.4089], ["Ga", 0.0, 0.8333, 0.4089], ["Ga", 1.0, 0.3333, 0.4089], ["N", 0.0, 0.5, 0.396], ["N", 0.1667, 0.8333, 0.396], ["N", 0.0, 0.0, 0.396], ["N", 0.1667, 0.3333, 0.396], ["N", 0.3333, 0.6667, 0.396], ["N", 0.3333, 0.1667, 0.396], ["N", 0.5, 0.5, 0.396], ["N", 0.6667, 0.8333, 0.396], ["N", 0.5, 0.0, 0.396], ["N", 0.6667, 0.3333, 0.396], ["N", 0.8333, 0.6667, 0.396], ["N", 0.8333, 0.1667, 0.396], ["Ga", 0.0, 0.5, 0.3565], ["Ga", 0.1667, 0.8333, 0.3565], ["Ga", 0.0, 0.0, 0.3565], ["Ga", 0.1667, 0.3333, 0.3565], ["Ga", 0.3333, 0.6667, 0.3565], ["Ga", 0.3333, 0.1667, 0.3565], ["Ga", 0.5, 0.5, 0.3565], ["Ga", 0.6667, 0.8333, 0.3565], ["Ga", 0.5, 0.0, 0.3565], ["Ga", 0.6667, 0.3333, 0.3565], ["Ga", 0.8333, 0.6667, 0.3565], ["Ga", 0.8333, 0.1667, 0.3565], ["N", 0.1667, 0.6667, 0.3436], ["N", 0.3333, 1.0, 0.3436], ["N", 0.1667, 0.1667, 0.3436], ["N", 0.3333, 0.5, 0.3436], ["N", 0.5, 0.8333, 0.3436], ["N", 0.5, 0.3333, 0.3436], ["N", 0.6667, 0.6667, 0.3436], ["N", 0.8333, 1.0, 0.3436], ["N", 0.6667, 0.1667, 0.3436], ["N", 0.8333, 0.5, 0.3436], ["N", 0.0, 0.8333, 0.3436], ["N", 1.0, 0.3333, 0.3436], ["H", 0.3333, 1.0, 0.323], ["H", 0.1667, 0.1667, 0.323], ["H", 0.3333, 0.5, 0.323], ["H", 0.5, 0.8333, 0.323], ["H", 0.6667, 0.6667, 0.323], ["H", 0.6667, 0.1667, 0.323], ["H", 0.8333, 0.5, 0.323], ["H", 0.0, 0.8333, 0.323], ["H", 1.0, 0.3333, 0.323], ["Ga", 0.9976, 0.4953, 0.9966], ["Ga", 0.1652, 0.8354, 0.0059], ["Ga", 0.9999, 0.0029, 0.9979], ["Ga", 0.159, 0.3276, 0.9994], ["Ga", 0.3292, 0.6568, 0.9969], ["Ga", 0.3438, 0.1906, 0.9992], ["Ga", 0.4932, 0.4843, 0.0002], ["Ga", 0.6707, 0.8317, 0.9994], ["Ga", 0.4948, 0.994, 0.0015], ["Ga", 0.6589, 0.3349, 0.0004], ["Ga", 0.8331, 0.6657, 0.9995], ["Ga", 0.8221, 0.1678, 0.9993], ["N", 0.1653, 0.6655, 0.0114], ["N", 0.331, 0.0076, 0.0117], ["N", 0.1667, 0.1655, 0.0122], ["N", 0.3284, 0.4931, 0.0125], ["N", 0.4973, 0.8261, 0.0122], ["N", 0.5033, 0.3336, 0.0177], ["N", 0.6622, 0.6599, 0.0119], ["N", 0.8336, 0.0037, 0.012], ["N", 0.6574, 0.1653, 0.0138], ["N", 0.8345, 0.4989, 0.0118], ["N", 0.9975, 0.8352, 0.0129], ["N", 0.9956, 0.3302, 0.0129], ["Ga", 0.1665, 0.6641, 0.0521], ["Ga", 0.335, 0.0037, 0.0525], ["Ga", 0.1669, 0.1668, 0.0518], ["Ga", 0.3329, 0.4988, 0.0518], ["Ga", 0.4997, 0.8314, 0.0518], ["Ga", 0.5008, 0.3335, 0.0547], ["Ga", 0.6652, 0.665, 0.0517], ["Ga", 0.8335, 0.0013, 0.0516], ["Ga", 0.6661, 0.1674, 0.0525], ["Ga", 0.8335, 0.4993, 0.0516], ["Ga", 0.9979, 0.8339, 0.0527], ["Ga", 0.9994, 0.3328, 0.052], ["N", 0.0, 0.5, 0.0653], ["N", 0.1667, 0.8333, 0.0653], ["N", 0.0, 0.0, 0.0653], ["N", 0.1667, 0.3333, 0.0653], ["N", 0.3333, 0.6667, 0.0653], ["N", 0.3333, 0.1667, 0.0653], ["N", 0.5, 0.5, 0.0653], ["N", 0.6667, 0.8333, 0.0653], ["N", 0.5, 0.0, 0.0653], ["N", 0.6667, 0.3333, 0.0653], ["N", 0.8333, 0.6667, 0.0653], ["N", 0.8333, 0.1667, 0.0653], ["Ga", 0.0, 0.5, 0.1048], ["Ga", 0.1667, 0.8333, 0.1048], ["Ga", 0.0, 0.0, 0.1048], ["Ga", 0.1667, 0.3333, 0.1048], ["Ga", 0.3333, 0.6667, 0.1048], ["Ga", 0.3333, 0.1667, 0.1048], ["Ga", 0.5, 0.5, 0.1048], ["Ga", 0.6667, 0.8333, 0.1048], ["Ga", 0.5, 0.0, 0.1048], ["Ga", 0.6667, 0.3333, 0.1048], ["Ga", 0.8333, 0.6667, 0.1048], ["Ga", 0.8333, 0.1667, 0.1048], ["N", 0.1667, 0.6667, 0.1177], ["N", 0.3333, 1.0, 0.1177], ["N", 0.1667, 0.1667, 0.1177], ["N", 0.3333, 0.5, 0.1177], ["N", 0.5, 0.8333, 0.1177], ["N", 0.5, 0.3333, 0.1177], ["N", 0.6667, 0.6667, 0.1177], ["N", 0.8333, 1.0, 0.1177], ["N", 0.6667, 0.1667, 0.1177], ["N", 0.8333, 0.5, 0.1177], ["N", 0.0, 0.8333, 0.1177], ["N", 1.0, 0.3333, 0.1177], ["Ga", 0.1667, 0.6667, 0.1572], ["Ga", 0.3333, 1.0, 0.1572], ["Ga", 0.1667, 0.1667, 0.1572], ["Ga", 0.3333, 0.5, 0.1572], ["Ga", 0.5, 0.8333, 0.1572], ["Ga", 0.5, 0.3333, 0.1572], ["Ga", 0.6667, 0.6667, 0.1572], ["Ga", 0.8333, 1.0, 0.1572], ["Ga", 0.6667, 0.1667, 0.1572], ["Ga", 0.8333, 0.5, 0.1572], ["Ga", 0.0, 0.8333, 0.1572], ["Ga", 1.0, 0.3333, 0.1572], ["N", 0.0, 0.5, 0.1701], ["N", 0.1667, 0.8333, 0.1701], ["N", 0.0, 0.0, 0.1701], ["N", 0.1667, 0.3333, 0.1701], ["N", 0.3333, 0.6667, 0.1701], ["N", 0.3333, 0.1667, 0.1701], ["N", 0.5, 0.5, 0.1701], ["N", 0.6667, 0.8333, 0.1701], ["N", 0.5, 0.0, 0.1701], ["N", 0.6667, 0.3333, 0.1701], ["N", 0.8333, 0.6667, 0.1701], ["N", 0.8333, 0.1667, 0.1701], ["Ga", 0.0, 0.5, 0.2096], ["Ga", 0.1667, 0.8333, 0.2096], ["Ga", 0.0, 0.0, 0.2096], ["Ga", 0.1667, 0.3333, 0.2096], ["Ga", 0.3333, 0.6667, 0.2096], ["Ga", 0.3333, 0.1667, 0.2096], ["Ga", 0.5, 0.5, 0.2096], ["Ga", 0.6667, 0.8333, 0.2096], ["Ga", 0.5, 0.0, 0.2096], ["Ga", 0.6667, 0.3333, 0.2096], ["Ga", 0.8333, 0.6667, 0.2096], ["Ga", 0.8333, 0.1667, 0.2096], ["N", 0.1667, 0.6667, 0.2225], ["N", 0.3333, 1.0, 0.2225], ["N", 0.1667, 0.1667, 0.2225], ["N", 0.3333, 0.5, 0.2225], ["N", 0.5, 0.8333, 0.2225], ["N", 0.5, 0.3333, 0.2225], ["N", 0.6667, 0.6667, 0.2225], ["N", 0.8333, 1.0, 0.2225], ["N", 0.6667, 0.1667, 0.2225], ["N", 0.8333, 0.5, 0.2225], ["N", 0.0, 0.8333, 0.2225], ["N", 1.0, 0.3333, 0.2225], ["H", 0.3333, 1.0, 0.2431], ["H", 0.1667, 0.1667, 0.2431], ["H", 0.3333, 0.5, 0.2431], ["H", 0.5, 0.8333, 0.2431], ["H", 0.6667, 0.6667, 0.2431], ["H", 0.6667, 0.1667, 0.2431], ["H", 0.8333, 0.5, 0.2431], ["H", 0.0, 0.8333, 0.2431], ["H", 1.0, 0.3333, 0.2431], ["O", 0.2723, 0.2645, 0.8105], ["In", 0.0433, 0.1616, 0.8259], ["In", 0.4324, 0.9342, 0.8894], ["O", 0.1508, 0.3136, 0.9623], ["In", 0.78, 0.9603, 0.7778], ["In", 0.0609, 0.1464, 0.9327], ["In", 0.8414, 0.5082, 0.6254], ["N", 0.6809, 0.4649, 0.658], ["N", 0.4121, 0.5755, 0.8522], ["O", 0.0112, 0.4992, 0.6043], ["N", 0.538, 0.1306, 0.9095], ["O", 0.7112, 0.7825, 0.8659], ["Mg", 0.9107, 0.2865, 0.7867], ["O", 0.1716, 0.9772, 0.6519], ["O", 0.9994, 0.6372, 0.6538], ["O", 0.5023, 0.4927, 0.6039], ["In", 0.3357, 0.0238, 0.6168], ["N", 0.2915, 0.7267, 0.8054], ["Mg", 0.3804, 0.9422, 0.8288], ["O", 0.9749, 0.9182, 0.9049], ["O", 0.7321, 0.0979, 0.7994], ["Mg", 0.334, 0.4299, 0.9444], ["In", 0.4255, 0.2314, 0.9027], ["In", 0.5187, 0.8447, 0.631], ["O", 0.5148, 0.6355, 0.6515], ["N", 0.936, 0.6952, 0.7965], ["In", 0.05, 0.0235, 0.6781], ["In", 0.0084, 0.3269, 0.6263], ["In", 0.7305, 0.5155, 0.939], ["Mg", 0.2968, 0.3475, 0.7226], ["O", 0.7321, 0.2999, 0.7065], ["N", 0.359, 0.7931, 0.6615], ["O", 0.0876, 0.5294, 0.8716], ["O", 0.527, 0.8355, 0.907], ["O", 0.5291, 0.9339, 0.8504], ["O", 0.6935, 0.545, 0.7606], ["In", 0.6749, 0.6734, 0.622], ["O", 0.9995, 0.4378, 0.8177], ["O", 0.6917, 0.8426, 0.9623], ["Mg", 0.8773, 0.4828, 0.6825], ["O", 0.3839, 0.7516, 0.7412], ["N", 0.49, 0.1512, 0.648], ["In", 0.4271, 0.686, 0.7787], ["Mg", 0.9329, 0.5092, 0.8483], ["O", 0.2743, 0.9484, 0.8644], ["N", 0.6319, 0.7636, 0.7972], ["O", 0.8317, 0.5865, 0.7129], ["N", 0.4479, 0.3475, 0.9676], ["O", 0.2453, 0.481, 0.7051], ["In", 0.1843, 0.6681, 0.6319], ["Mg", 0.8435, 0.0098, 0.6247], ["O", 0.3463, 0.6664, 0.6037], ["O", 0.1866, 0.1475, 0.7075], ["Mg", 0.1172, 0.3633, 0.6761], ["Mg", 0.1963, 0.5748, 0.7364], ["In", 0.4762, 0.9634, 0.7325], ["O", 0.9976, 0.991, 0.9608], ["Mg", 0.598, 0.1616, 0.9502], ["Mg", 0.2069, 0.3371, 0.7773], ["O", 0.8508, 0.6854, 0.9631], ["Mg", 0.5889, 0.3093, 0.8484], ["N", 0.8861, 0.9016, 0.7479], ["Mg", 0.6049, 0.1627, 0.7855], ["In", 0.5104, 0.8255, 0.9481], ["In", 0.7397, 0.2998, 0.8995], ["In", 0.2128, 0.6052, 0.9226], ["N", 0.3265, 0.2006, 0.6042], ["Mg", 0.8393, 0.8268, 0.9407], ["O", 0.4808, 0.9813, 0.9647], ["O", 0.9446, 0.6921, 0.8597], ["N", 0.0355, 0.174, 0.6526], ["O", 0.5073, 0.9989, 0.6023], ["In", 0.2214, 0.5578, 0.8388], ["Mg", 0.8552, 0.1502, 0.6748], ["O", 0.3419, 0.5258, 0.909], ["N", 0.8478, 0.6762, 0.6057], ["O", 0.8682, 0.1063, 0.8531], ["Mg", 0.7172, 0.4121, 0.7369], ["O", 0.9954, 0.1615, 0.7855], ["N", 0.3385, 0.6309, 0.9592], ["Mg", 0.5292, 0.6726, 0.895], ["O", 0.685, 0.6502, 0.9146], ["O", 0.7783, 0.3094, 0.857], ["Mg", 0.0223, 0.8254, 0.6257], ["O", 0.6729, 0.3371, 0.6031], ["O", 0.9973, 0.9874, 0.6055], ["O", 0.9223, 0.1497, 0.7127], ["O", 0.2259, 0.969, 0.8098], ["In", 0.7633, 0.8982, 0.7142], ["Mg", 0.7989, 0.207, 0.7306], ["In", 0.9173, 0.724, 0.749], ["O", 0.6763, 0.9994, 0.7395], ["O", 0.2016, 0.4761, 0.6432], ["O", 0.2631, 0.2552, 0.914], ["In", 0.6663, 0.1617, 0.6266], ["O", 0.4863, 0.3532, 0.719], ["O", 0.6287, 0.4914, 0.833], ["O", 0.9308, 0.3511, 0.6659], ["N", 0.9585, 0.246, 0.9154], ["O", 0.5838, 0.6778, 0.7093], ["O", 0.0457, 0.9948, 0.8454], ["N", 0.5822, 0.3391, 0.9634], ["In", 0.7302, 0.6442, 0.682], ["Mg", 0.5499, 0.542, 0.7386], ["Mg", 0.2562, 0.0954, 0.8435], ["N", 0.4161, 0.0636, 0.7631], ["O", 0.7704, 0.3025, 0.7628], ["Mg", 0.8904, 0.9556, 0.8719], ["O", 0.6225, 0.4022, 0.8867], ["Mg", 0.0454, 0.1011, 0.7384], ["O", 0.0929, 0.4298, 0.7651], ["Mg", 0.6994, 0.1146, 0.8381], ["Mg", 0.2913, 0.3831, 0.8813], ["N", 0.8413, 0.1758, 0.6049], ["O", 0.379, 0.4967, 0.7593], ["Mg", 0.344, 0.1448, 0.7296], ["In", 0.7223, 0.624, 0.7996], ["O", 0.2373, 0.2054, 0.7555], ["O", 0.7865, 0.2075, 0.9645], ["N", 0.6729, 0.8456, 0.6062], ["Mg", 0.514, 0.3329, 0.6234], ["Mg", 0.0344, 0.8331, 0.826], ["Mg", 0.3385, 0.9659, 0.6705], ["N", 0.1814, 0.8241, 0.6057], ["In", 0.4133, 0.6647, 0.6852], ["In", 0.0899, 0.8265, 0.8899], ["In", 0.9805, 0.3026, 0.8754], ["In", 0.5602, 0.2747, 0.6835], ["Mg", 0.3082, 0.1435, 0.7864], ["O", 0.4123, 0.0553, 0.7044], ["Mg", 0.4185, 0.4147, 0.8332], ["Mg", 0.3702, 0.5288, 0.6236], ["O", 0.5254, 0.1537, 0.8227], ["O", 0.1504, 0.3289, 0.8525], ["N", 0.8795, 0.4781, 0.9199], ["Mg", 0.1524, 0.131, 0.6261], ["N", 0.1017, 0.701, 0.7487], ["O", 0.6992, 0.0236, 0.6527], ["O", 0.3805, 0.2698, 0.862], ["In", 0.0421, 0.5791, 0.7859], ["In", 0.9628, 0.3829, 0.9478], ["In", 0.7351, 0.6106, 0.8742], ["O", 0.2336, 0.7935, 0.9102], ["In", 0.2499, 0.8599, 0.7746], ["In", 0.5656, 0.7727, 0.8375], ["N", 0.8392, 0.8635, 0.6771]]}, "definitions": "The barrier for holes is the channel's valence edge less the insulator's, and that for electrons is the insulator's conduction edge less the channel's. By our own rule, the glass's valence edge passes over one filled level for every 20 anions, which in oxides usually puts it 0.2 to 0.7 eV under the highest, and with nitrogen can put it further. Its conduction edge passes over up to as many empty levels that are spread over fewer than ten atoms.", "run_times": ["r²SCAN and HSE06 on the channel's crystal (4 atoms): 11 s on 16 vCPUs (Intel Xeon).", "melt, quench and vibrations of the glass with PET-MAD, 6 runs (129 atoms): 2,759 to 9,481 s each on 4 vCPUs (AMD EPYC).", "r²SCAN relaxation of the glass in the DFT code, with no result, 2 runs: 145 to 755 s each on 16 vCPUs (AMD EPYC).", "r²SCAN relaxation of the glass in the DFT code, 4 runs (129 atoms): 203 to 633 s each on 16 vCPUs (AMD EPYC, Intel Xeon).", "levels of the glass in the DFT code, once with HSE06 and twice with dielectric-dependent PBE0, 4 runs (129 atoms): 451 to 927 s each on 16 vCPUs (AMD EPYC, Intel Xeon).", "melt and quench of the insulator on the channel with PET-MAD, 10 runs (314 atoms): 1,053 to 3,065 s each on 16 vCPUs (AMD EPYC, Intel Xeon).", "r²SCAN relaxation of the stack in the DFT code, 10 runs (404 atoms): 424 to 1,128 s each on 16 vCPUs (AMD EPYC, Intel Xeon)."]}